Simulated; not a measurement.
{"title": "CH₃Cl breaking its C–Cl bond, on bare Ni(111)", "sort": "an etchant's dissociation", "process": "chemical etching, by neutral molecules or atoms in a vacuum, with no ions, light or solvent", "equation": "the surface + CH₃Cl(g) → CH₃ (on 3 Ni) + Cl (on 3 Ni)", "notation": "A star marks an atom that is bound to the rest of the solid, a dot a dangling bond, and (g) one molecule or atom in the gas.", "surface": "bare Ni(111).", "molecules": ["CH₃Cl, chloromethane"], "series": [{"series": "A molecule breaks one of its bonds on a bare surface (the surface: bare Ni(111))", "what_changes": "the etchant", "here": "CH₃Cl"}, {"series": "A molecule breaks one of its bonds on a bare surface (the etchant: CH₃Cl)", "what_changes": "the surface and its site", "here": "bare Ni(111)"}], "method": {"slab": "The slab was cut from the bulk crystal, with 4 atomic layers. The lowest 2 are held at the bulk's places. For this record DFT relaxed all but the 32 held atoms of the slab's 64 (Ni₆₄), in a periodic cell of 9.80 by 9.80 Å at 120° (0.83 nm²) that is 22.5 Å high.", "dft": "Plane-wave PAW DFT, with a cutoff of 510 eV (around which the plane waves fade out), a 3×3 mesh of k-points shifted from Γ by 0.5 and 0.5 of a step, Gaussian smearing of 0.2 eV and a dipole correction. Each gas is one molecule in a box, at the same cutoff. Structures were converged on r²SCAN+rVV10's own forces, to 0.03 eV/Å unless a doubt says otherwise, by our optimiser, in which a learned potential only chooses the next point. Each energy is then a single point with a search for lower electronic states, magnetic ones included. That search keeps the metal's magnetic order.", "search": "Paths were searched with the potential PET-MAD (PET-MAD-S 1.6, learned from r²SCAN without spin), with D3(BJ) added. From 2 choices of reacting atoms it relaxed 110 poses with the bonds half made, tried to climb from 18 of them to saddles, and drove the bonds from 10 other starts, and found 26 paths, repeats included. The choices were of these sorts: with only Cl drawn to Ni; with Cl drawn to Ni and C to Ni. 7 of the lowest paths were then tried in DFT. The record gives one that runs downhill from the gas if there is one, and otherwise the lowest, preferring those without side reactions. Each saddle has a negative curvature in DFT, and was followed down on both sides. A lower path, or another reaction altogether, may exist. Any barrier between the gas and the path's start wasn't searched for in DFT. Beside those counts, a second search from 31 new starts, with another learned potential, offered DFT one further path. The lowest product was sought from poses of the whole gas, and then by 410 relaxations in another learned potential, with the fragments set down at random sites or as in like cases' products. DFT relaxed 4 of the forms that those searches gave. The times that are listed leave out those searches' runs on the potentials.", "zero_point_terms": "They are harmonic, from the vibrations of 7 atoms at and around the reacting bonds, with all the others held."}, "known_errors": ["This sort of step hasn't been checked against measurements. Where 17 saddles from the same search were set against experiments, mostly for small molecules on silicon and metals, r²SCAN+rVV10's energy from the gas was off by 0.38 eV on average (70% of their mean size), and too low in 16. In a related check of 14 measured bonds of H, O, Cl and I atoms to metals, r²SCAN+rVV10 overbound by a mean 12% (28% in the four with a halogen), where RPBE erred by 5%.", "In a random 44 steps with a whole barrier, a harder search from another seed moved that by a mean 0.04 eV (3%), and lowered no highest saddle by over 0.05 eV, but in two it found only a barrier 0.3 or 0.5 eV (5 or 48%) higher. Of eight with a partial or stray path, it lowered one by 1.05 eV (75% of those barriers' mean). Of 11 with no barrier, it gave a saddle in one. ", "Energies are electronic ones, extrapolated to no smearing, with no zero-point, thermal or entropy terms and no spin–orbit coupling. They hold for this slab and coverage, and the slab's size wasn't varied for this case."], "reacting_bonds": {"mechanism_searched": "One C–Cl bond parts. The halves were drawn towards open atoms of the surface, but are free to end anywhere, or to part further.", "site_and_mechanism": "with Cl drawn to Ni and C to Ni", "bonds_to_break": ["Cl69–C65"], "pairs_that_the_search_drew_together": ["Ni49–Cl69", "Ni50–C65"]}, "outcome": "One saddle was found on the path.", "values": [{"quantity": "barrier", "definition": "The energy of the saddle less that of the path's start.", "eV": {"r²SCAN+rVV10": 0.49, "rev-vdW-DF2": 0.51, "RPBE": 0.62}, "agreement": "The slab's 2 methods with dispersion span 0.02 eV, or 4% of r²SCAN+rVV10's value.", "zero_point_term_to_add_eV": {"r²SCAN+rVV10": -0.1}}, {"quantity": "saddle's energy from the gas", "definition": "The energy of the saddle less that of the reactants apart. It's negative where the saddle lies below the gas's level.", "eV": {"r²SCAN+rVV10": -0.1, "rev-vdW-DF2": 0.05, "RPBE": 0.8}, "zero_point_term_to_add_eV": {"r²SCAN+rVV10": -0.07}}, {"quantity": "reverse barrier", "definition": "The energy of the saddle less that of the path's end.", "eV": {"r²SCAN+rVV10": 2.29, "rev-vdW-DF2": 1.91, "RPBE": 1.62}, "agreement": "The slab's 2 methods with dispersion span 0.38 eV, or 17% of r²SCAN+rVV10's value.", "zero_point_term_to_add_eV": {"r²SCAN+rVV10": 0.0}}, {"quantity": "largest rise", "definition": "Each method's own largest rise from one state to a later one, between the reactants and the products, among the states that it calculated. In r²SCAN+rVV10 it's from the path's start to the saddle.", "eV": {"r²SCAN+rVV10": 0.49, "rev-vdW-DF2": 0.51, "RPBE": 0.8}, "agreement": "The slab's 2 methods with dispersion span 0.02 eV, or 4% of r²SCAN+rVV10's value.", "zero_point_term_to_add_eV": {"r²SCAN+rVV10": -0.1}}, {"quantity": "adsorption energy", "definition": "The energy of the path's start less that of the reactants apart. It's negative where the gas binds, before it reacts. Only places near the reacting sites were searched.", "eV": {"r²SCAN+rVV10": -0.59, "rev-vdW-DF2": -0.47, "RPBE": 0.18}, "zero_point_term_to_add_eV": {"r²SCAN+rVV10": 0.03}}, {"quantity": "reaction energy", "definition": "The energy of the path's end less that of the reactants apart. It's negative where the step releases energy. The product is the minimum in which this path ends, and may not be the lowest.", "eV": {"r²SCAN+rVV10": -2.39, "rev-vdW-DF2": -1.87, "RPBE": -0.82}, "zero_point_term_to_add_eV": {"r²SCAN+rVV10": -0.08}}], "rate_constants": {"about": "log₁₀ of rates in s⁻¹ over one saddle at one site, by harmonic transition-state theory. Each takes its method's energies, and r²SCAN+rVV10's quantum vibrations of the atoms that the zero-point terms cover, with those under 50 cm⁻¹ raised to that. The spread is that of the methods with dispersion. It isn't the whole error, since tunnelling, other paths, anharmonic motion and the other atoms' entropy are left out. None is given where a barrier is too low for the theory, or from a molecule that the method binds by under 3kT. They haven't been checked against measurements, and aren't rates of growth or etching.", "tables": [{"of": "From the gas over the saddle. It's for a free site and an ideal gas at 1 Torr, and holds while adsorbed molecules mostly desorb again. None is given where they would mostly fill the site.", "rates": [{"celsius": 25, "log10_per_second": {"r²SCAN+rVV10": 4.9, "rev-vdW-DF2": 2.4, "RPBE": -10.4}, "spread_in_decades": 2.5}, {"celsius": 250, "log10_per_second": {"r²SCAN+rVV10": 4.1, "rev-vdW-DF2": 2.7, "RPBE": -4.6}, "spread_in_decades": 1.4}, {"celsius": 600, "log10_per_second": {"r²SCAN+rVV10": 4.0, "rev-vdW-DF2": 3.1, "RPBE": -1.2}, "spread_in_decades": 0.9}]}, {"of": "From the path's start over the saddle. The molecule can desorb instead, so this doesn't rank gases by how readily they react.", "rates": [{"celsius": 25, "log10_per_second": {"r²SCAN+rVV10": 6.0, "rev-vdW-DF2": 5.6, "RPBE": null}, "spread_in_decades": 0.4}, {"celsius": 250, "log10_per_second": {"r²SCAN+rVV10": 9.1, "rev-vdW-DF2": 8.8, "RPBE": null}, "spread_in_decades": 0.3}, {"celsius": 600, "log10_per_second": {"r²SCAN+rVV10": 10.8, "rev-vdW-DF2": 10.7, "RPBE": null}, "spread_in_decades": 0.1}]}, {"of": "Backwards from the path's end over the saddle.", "rates": [{"celsius": 25, "log10_per_second": {"r²SCAN+rVV10": -24.9, "rev-vdW-DF2": -18.6, "RPBE": -13.6}, "spread_in_decades": 6.3}, {"celsius": 250, "log10_per_second": {"r²SCAN+rVV10": -7.9, "rev-vdW-DF2": -4.3, "RPBE": -1.5}, "spread_in_decades": 3.6}, {"celsius": 600, "log10_per_second": {"r²SCAN+rVV10": 1.1, "rev-vdW-DF2": 3.3, "RPBE": 5.0}, "spread_in_decades": 2.2}]}]}, "notes": ["A separate search over sites and conformers found no product of this equation alone that lies more than 0.05 eV below this path's."], "states": {"about": "All of these are r²SCAN+rVV10's, unless a key names another method. An atom's number is its place in the cell, and a bonded neighbour is any atom within about 1.3 times the sum of the covalent radii, which at a saddle can be a mere contact. Energies count from the surface before the step, with any arriving gas far away. An imaginary wavenumber is from DFT's curvature along a direction that the optimiser's model gave, so its size is a lower limit. Stiff vibrations are the harmonic ones above 1300 cm⁻¹, of the atoms around the reacting bonds alone. Atoms' moments are Hirshfeld's. Where a molecule has no bound empty level, its LUMO is a state of its box. A d band's centre is taken from 10 eV below the Fermi level to 5 eV above. The dipole is the whole cell's, and is positive where its positive end is on top.", "in_order": [{"state": "the surface before the step", "is": "a minimum", "bonded_neighbours_Å": {"Ni49": "9 Ni at 2.44 to 2.45", "Ni50": "9 Ni at 2.44 to 2.45"}, "bader_charges_e": {"Ni49": -0.03, "Ni50": -0.03}, "moments_muB": {"cell": 50.64, "Ni49": 0.81, "Ni50": 0.81}, "work_function_eV": 4.99, "d_band_centres_from_the_fermi_level_eV": {"Ni49": -1.93, "Ni50": -1.93}, "cell's_moment_by_method_muB": {"r²SCAN+rVV10": 50.6, "rev-vdW-DF2": 41.1, "RPBE": 41.9}, "dipole_e_Å": 0.0}, {"state": "the arriving gas", "is": "a molecule of CH₃Cl", "lengths_Å": {"Cl69–C65": 1.78}, "stiff_vibrations_per_cm": [1375, 1478, 1480, 3066, 3168, 3169], "bonded_neighbours_Å": {"C65": "H68 1.09, H67 1.09, H66 1.09, Cl69 1.78", "Cl69": "C65 1.78"}, "bader_charges_e": {"C65": 0.17, "Cl69": -0.3}, "homo_lumo_gap_eV": {"r²SCAN+rVV10": 7.02}}, {"state": "the path's start", "is": "a minimum", "energy_eV": -0.59, "lengths_Å": {"Cl69–C65": 1.8, "Ni49–Cl69": 2.36, "Ni50–C65": 3.56}, "stiff_vibrations_per_cm": [1353, 1451, 1454, 3042, 3146, 3169], "bonded_neighbours_Å": {"Ni49": "Cl69 2.36, 9 Ni at 2.47 to 2.51", "Ni50": "9 Ni at 2.42 to 2.47", "C65": "H68 1.09, H67 1.09, H66 1.09, Cl69 1.80", "Cl69": "C65 1.80, Ni49 2.36"}, "bader_charges_e": {"Ni49": 0.1, "Ni50": -0.05, "C65": 0.12, "Cl69": -0.29, "sum over the atoms from the gas": 0.02}, "moments_muB": {"cell": 50.41, "Ni49": 0.77, "Ni50": 0.78, "C65": 0.0, "Cl69": 0.02}, "work_function_eV": 4.05, "dipole_e_Å": 0.43}, {"state": "the saddle", "is": "a saddle", "energy_eV": -0.1, "lengths_Å": {"Cl69–C65": 2.25, "Ni49–Cl69": 2.3, "Ni50–C65": 4.25}, "imaginary_wavenumber_per_cm": 375, "stiff_vibrations_per_cm": [1409, 1410, 3085, 3250, 3266], "bonded_neighbours_Å": {"Ni49": "Cl69 2.30, 9 Ni at 2.42 to 2.51", "Ni50": "9 Ni at 2.42 to 2.46", "C65": "H67 1.08, H68 1.08, H66 1.08", "Cl69": "Ni49 2.30, Ni53 2.31, Ni52 2.42"}, "bader_charges_e": {"Ni49": 0.1, "Ni50": -0.04, "C65": -0.03, "Cl69": -0.43, "sum over the atoms from the gas": -0.28}, "moments_muB": {"cell": 49.72, "Ni49": 0.74, "Ni50": 0.81, "C65": -0.37, "Cl69": 0.02}, "work_function_eV": 4.29, "dipole_e_Å": 0.32, "other_bonds_since_the_reactants": "Ni52–Cl69 and Ni53–Cl69 formed"}, {"state": "the path's end", "is": "a minimum", "energy_eV": -2.39, "lengths_Å": {"Cl69–C65": 4.24, "Ni49–Cl69": 2.3, "Ni50–C65": 3.29}, "stiff_vibrations_per_cm": [1348, 1355, 2834, 2882, 2914], "bonded_neighbours_Å": {"Ni49": "Cl69 2.30, 9 Ni at 2.41 to 2.53", "Ni50": "9 Ni at 2.40 to 2.49", "C65": "H68 1.11, H67 1.11, H66 1.11, Ni54 2.09, Ni59 2.11, Ni55 2.11", "Cl69": "Ni52 2.30, Ni53 2.30, Ni49 2.30"}, "bader_charges_e": {"Ni49": 0.12, "Ni50": -0.02, "C65": -0.44, "Cl69": -0.53, "sum over the atoms from the gas": -0.86}, "moments_muB": {"cell": 49.77, "Ni49": 0.75, "Ni50": 0.81, "C65": 0.01, "Cl69": 0.07}, "work_function_eV": 4.62, "dipole_e_Å": 0.17, "other_bonds_since_the_reactants": "Ni52–Cl69, Ni53–Cl69, Ni54–C65, Ni55–C65 and Ni59–C65 formed"}]}, "structures": {"about": "Positions in Å of the reacting groups and the atoms that hold them, with the vacuum along +z. The minima and saddles are r²SCAN+rVV10's. The slab is periodic in its plane, so two bonded atoms may be printed a cell apart.", "the path's start": "Ni49 0.01 5.66 12.09; Ni50 -1.23 7.79 11.96; Ni52 1.24 3.52 11.97; Ni53 2.48 5.65 11.97; Ni54 1.24 7.79 11.96; Ni55 0.01 9.90 11.97; Ni59 2.46 9.90 11.98; C65 0.14 7.14 15.18; H66 1.07 7.58 14.81; H67 -0.71 7.72 14.85; H68 0.16 7.00 16.26; Cl69 0.00 5.50 14.45", "the saddle": "Ni49 -0.02 5.67 12.02; Ni50 -1.23 7.79 11.97; Ni52 1.23 3.51 12.00; Ni53 2.49 5.67 12.02; Ni54 1.23 7.82 11.95; Ni55 0.01 9.90 11.98; Ni59 2.46 9.90 11.98; C65 1.09 6.73 15.37; H66 1.70 7.47 14.87; H67 0.02 6.88 15.36; H68 1.52 6.24 16.23; Cl69 1.23 5.07 13.86", "the path's end": "Ni49 -0.03 5.67 12.01; Ni50 -1.26 7.77 11.95; Ni52 1.23 3.49 12.01; Ni53 2.50 5.67 12.02; Ni54 1.23 7.81 12.00; Ni55 0.00 9.90 12.03; Ni59 2.47 9.91 12.03; C65 1.23 9.18 13.58; H66 2.12 9.70 14.00; H67 0.35 9.70 14.00; H68 1.23 8.16 14.02; Cl69 1.23 4.94 13.80"}, "run_times": ["search for the step's paths with the learned potential PET-MAD and D3(BJ) (69 atoms): 825 s on 16 vCPUs (AMD EPYC).", "starts for a second search with the learned potential PET-MAD and D3(BJ) (69 atoms): 231 s on 8 vCPUs (AMD EPYC).", "searches for saddles and their ends with a learned potential, and not DFT (69 atoms): 95 s on one shared H100.", "single points on a second search's paths with the learned potential PET-MAD and D3(BJ) (69 atoms): 33 s on 4 vCPUs (AMD EPYC).", "r²SCAN+rVV10 relaxation, with the learned potential PET-MAD choosing the steps, 8 runs (64 to 69 atoms): 412 to 2,114 s each on 16 vCPUs (AMD EPYC, AMD EPYC 9755, Intel Xeon, Intel Xeon Platinum 8375C, Intel Xeon Platinum 8488C).", "r²SCAN+rVV10 single point, with a search for lower electronic states, 11 runs (64 to 69 atoms): 347 to 919 s each on 16 vCPUs (AMD EPYC, AMD EPYC 9755, Intel Xeon).", "r²SCAN+rVV10 relaxation of a molecule in the DFT code, with the learned potential PET-MAD choosing the steps (5 atoms): 14 s on 8 vCPUs (AMD EPYC).", "r²SCAN+rVV10 single point of a molecule in the DFT code, with a search for lower electronic states (5 atoms): 18 s on 8 vCPUs (AMD EPYC).", "r²SCAN+rVV10 search for saddles and their ends in the DFT code, with the learned potential PET-MAD choosing the steps (69 atoms): 11,377 s on 16 vCPUs (Intel Xeon).", "rev-vdW-DF2 single point of a molecule in the DFT code, with a search for lower electronic states (5 atoms): 15 s on 8 vCPUs (AMD EPYC).", "RPBE single point of a molecule in the DFT code, with a search for lower electronic states (5 atoms): 9 s on 8 vCPUs (AMD EPYC).", "rev-vdW-DF2 single point, with a search for lower electronic states (64 atoms): 151 s on 16 vCPUs (Intel Xeon).", "RPBE single point, with a search for lower electronic states (64 atoms): 103 s on 16 vCPUs (AMD EPYC).", "rev-vdW-DF2 single points on 3 structures in the DFT code, with a search for lower electronic states (69 atoms): 849 s on 16 vCPUs (Intel Xeon).", "RPBE single points on 3 structures in the DFT code, with a search for lower electronic states (69 atoms): 1,210 s on 16 vCPUs (Intel Xeon).", "r²SCAN+rVV10 force constants by finite differences in the DFT code, 4 runs (64 to 69 atoms): 637 to 3,932 s each on 16 vCPUs (AMD EPYC, Intel Xeon).", "r²SCAN+rVV10 force constants by finite differences in the DFT code (5 atoms): 63 s on 8 vCPUs (AMD EPYC)."]}